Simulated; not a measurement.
{"formula": "BaMgSn", "space_group": "P6_3/mmc", "property": "relaxed structure and formation energy", "method": {"name": "r²SCAN", "program": "dft", "known_error": "On alloys and other crystals with few anions or none in our tests, it missed measured formation enthalpies by 0.05 eV per atom and volumes by 1.5% on average. Its competing phases and elements may have used any of our builds. Put on one zero, their energies agreed within 0.13 meV per atom in nine of ten, but about one magnetic run in fifty ended in another state."}, "notes": ["A learned potential took the relaxation's first steps, and DFT finished it. No distortion of lower symmetry was looked for, except any that an order of spins or orbitals brings, so the crystal may be unstable against one.", "The hull is built from a list of measured and predicted phases of these elements, in the same method. Most of those were relaxed by a learned potential and then loosely by DFT, which in a few left the potential's cell as it was.", "The formation energy is relative to bcc Ba, hcp Mg and grey Sn.", "r²SCAN puts grey tin, the reference for Sn, about 0.1 eV per atom too far below white tin, the metal (against the real difference in Mehl et al., arXiv:2010.07168). So a metal's formation energy can be about 0.1 eV too high for each Sn atom, as our fit to measured intermetallics also finds, with a wide scatter. That changes its energy above the hull only where elemental Sn is a competing phase."], "caution": "Some of these results are doubtful; see the notes after them.", "structure": {"cell": {"a": 4.999, "c": 9.709}, "sites": [["Ba", "2a", 0, 0, 0], ["Mg", "2c", "1/3", "2/3", 0.25], ["Sn", "2d", "1/3", "2/3", 0.75]], "relaxed_in": "r²SCAN", "before_relaxation": {"source": "a calculated one from the Alexandria database", "space_group": "P6_3/mmc", "cell": {"a": 5.068, "c": 9.346}, "sites": [["Ba", "2a", 0, 0, 0], ["Mg", "2c", "1/3", "2/3", 0.25], ["Sn", "2d", "1/3", "2/3", 0.75]]}}, "values": {"formation_energy_eV_per_atom": -0.633, "energy_above_hull_meV_per_atom": 66, "cohesive_energy_eV_per_atom": 2.97, "band_gap_eV": 0.06, "gap_is_direct": false, "least_direct_gap_eV": 0.49, "density_g_per_cm3": 4.43, "volume_Å3_per_atom": 35.01, "magnetic_order": "none", "formation_energy_with_spin_orbit_eV_per_atom": -0.635, "band_gap_with_spin_orbit_eV": 0.0, "states_at_fermi_level_with_spin_orbit_per_eV_per_atom": 0.018, "dimensions_of_bonding": 3, "is_polar": false, "nearest_neighbours_Å": {"Mg–Sn": 2.89, "Ba–Mg": 3.77}, "neighbours": {"Ba": "6 Mg at 3.77 Å and 6 Sn at 3.77 Å", "Mg": "3 Sn at 2.89 Å and 6 Ba at 3.77 Å", "Sn": "3 Mg at 2.89 Å and 6 Ba at 3.77 Å"}, "lowest_mixture_of_other_formulas": [{"formula": "Ba3Mg4Sn4", "space_group": "Immm", "share_of_atoms": 0.749, "formation_energy_eV_per_atom": -0.62, "structure_is_from": "Alexandria"}, {"formula": "Ba2Sn", "space_group": "Pnma", "share_of_atoms": 0.183, "formation_energy_eV_per_atom": -0.769, "structure_is_from": "the Materials Project"}, {"formula": "Ba2Mg17", "space_group": "R-3m", "share_of_atoms": 0.068, "formation_energy_eV_per_atom": -0.068, "structure_is_from": "the Materials Project"}], "energy_above_that_mixture_meV_per_atom": -23}, "notes_on_the_results": {"notes": ["The values with spin–orbit coupling rest on a further run, with no atom moved. All the others leave it out. The states at the Fermi level that it has with the coupling are averaged over about 0.1 eV, and the mesh of k-points doesn't resolve so few.", "With a gap as narrow as this crystal's, r²SCAN can put the wrong valley lowest, as it does in Ge.", "The crystal lies 66 meV per atom above another structure of this formula, in space group P4/nmm. That structure has a formation energy of −0.699 eV per atom and 33.3 Å³ per atom, and is listed with 6 atoms in its primitive cell. On its own mesh of k-points, that structure's gap is zero in r²SCAN.", "The relaxed crystal is itself among the listed phases, one built by analogy with a form of BaZnSn.", "No moments survive from a start with parallel spins.", "The band gap is indirect, from Γ to M. The least direct gap lies at Γ.", "With spin–orbit coupling it has no gap, as the valence and conduction bands overlap by at least 0.07 eV.", "In r²SCAN, a gap as narrow as this crystal's is often half the real one, or less."]}, "run_times": {"relaxation_and_ground_state": ["The learned potential PET-MAD, first guess at the structure, which DFT may not use (6 atoms): 12 s on 4 vCPUs (AMD EPYC).", "r²SCAN single point, 4 runs (6 atoms): from 8 s (196 k-points, light settings) to 14 s (196 k-points, spin-polarised, light settings) on 4 vCPUs (Intel Xeon), summing to 41 s.", "r²SCAN relaxation, 2 runs (6 atoms, 256 k-points): 14 s (3 steps) and 18 s (5 steps) on 4 vCPUs (Intel Xeon).", "r²SCAN relaxation (6 atoms, 500 k-points, 3 steps): 6 s on 16 vCPUs (Intel Xeon).", "r²SCAN single point with band energies, 2 runs (6 atoms, 256 k-points): 12 s (bands at 18 k-points) and 16 s (bands at 108 k-points) on 4 vCPUs (Intel Xeon).", "r²SCAN+SOC single point with band energies (6 atoms, 196 k-points, bands at 9 k-points): 9 s on 16 vCPUs (Intel Xeon).", "r²SCAN+SOC single point with density of states (6 atoms, 108 k-points, 864-point k-mesh for the density of states): 8 s on 16 vCPUs (Intel Xeon).", "Together these used 14 vCPU-minutes."]}}